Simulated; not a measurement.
{"formula": "ZnNiF4", "space_group": "Cmmm", "property": "magnetic ordering temperature, exchange couplings and magnons", "method": {"name": "r²SCAN+U (U = 2.4 eV on Ni) fit to collinear orders' energies, with a classical Monte Carlo", "program": "The DFT code and UppASD 6.0.2", "known_error": "On oxides and fluorides with a U it was mostly too low, and came within a quarter of the measured ordering temperature for 7 of 9 in our first test but only 1 of 11 in a second, where it gave 0.1 to 2 times the measured one, and it was far too high for a ferromagnetic iodide."}, "notes": ["These values belong to the calculated collinear order, which may well not be the real one, and another order would have others.", "The couplings are from the energies of collinear orders, with the relaxed crystal held. 20 runs were made, in cells of up to 24 atoms. The k-meshes have 32 to 72 points.", "The model leaves out anisotropy, which can hold a collinear order against a small gain.", "The Curie–Weiss temperature is much rougher than an ordering temperature, and can have the wrong sign where couplings compete.", "A coupling's neighbours are the number of such pairs that an atom of its first site has, on average.", "With the same couplings, quantum spins S would have mean-field and Curie–Weiss temperatures (S + 1)/S times as large as these classical ones.", "With a U the couplings and magnons may still be too strong. Classical spins order too low, which can hide that in the temperature.", "The remaining notes are on the crystal's structure and ground state.", "In our tests on five chlorides and bromides, the gap in r²SCAN with a U was up to 1.5 eV too narrow. We have tested no fluoride, whose gap may be several eV too narrow.", "r²SCAN+U can choose the wrong magnetic order, or give one to a crystal that really has none."], "caution": "Some of these results are doubtful; see the notes after them.", "values": {"neel_temperature_K": null, "mean_field_temperature_K": null, "curie_weiss_temperature_K": -7.8, "model_keeps_the_order": false, "magnon_bandwidth_meV": null, "mean_spins_with_what_they_induce_μB": {"Ni": 2.0}, "chief_couplings": [{"pair": "Ni–Ni", "distance_Å": 3.1, "neighbours": 2, "spins": "opposed", "J_meV": -0.08}, {"pair": "Ni–Ni", "distance_Å": 4.68, "neighbours": 4, "spins": "half opposed", "J_meV": -0.02}, {"pair": "Ni–Ni", "distance_Å": 5.62, "neighbours": 8, "spins": "half opposed", "J_meV": -0.11}, {"pair": "Ni–Ni", "distance_Å": 6.2, "neighbours": 2, "spins": "parallel", "J_meV": -0.07}, {"pair": "Ni–Ni", "distance_Å": 6.62, "neighbours": 2, "spins": "opposed", "J_meV": -0.37}, {"pair": "Ni–Ni", "distance_Å": 7.31, "neighbours": 4, "spins": "parallel", "J_meV": 0.0}]}, "structure": {"cell": {"a": 6.63, "b": 6.62, "c": 3.101}, "sites": [["Zn", "2a", 0, 0, 0], ["Ni", "2c", 0.5, 0, 0.5], ["F", "4g", 0.3048, 0, 0], ["F", "4j", 0, 0.1981, 0.5]], "relaxed_in": "r²SCAN+U (U = 2.4 eV on Ni)", "starting_structure": "a calculated one from the Open Quantum Materials Database"}, "ground_state": {"method": "r²SCAN+U", "program": "dft", "energy_above_hull_meV_per_atom": 2, "magnetic_order": "antiferromagnetic"}, "notes_on_the_results": {"notes": ["They are fitted to E = −Σ J e·e over pairs of unit vectors, so a positive J favours parallel spins. There are 7 couplings, out to 7.3 Å, which take in those of longer bonds. Of the couplings, 1 is too small to tell from none, and taken as none. The fit misses the energies by 0.00 meV per spin, where those energies span 1.4 meV per spin. One of the orders lies 0.07 meV per spin below the calculated order.", "All of one atom's couplings add up to: Ni +0.74 meV. In such a sum each counts as positive where it favours this order. In the model, parallel spins lie 1.4 meV per spin above this order, with the structure held.", "Cooled in UppASD, the model ends in a spiral or canted state, 0.08 meV per spin below this order. That gain is 17.9% of the cooled state's energy. In that state the Ni–Ni pairs at 5.62 Å that are parallel in this order have a mean cosine of −0.03, and the Ni–Ni pairs at 5.62 Å that are opposed in this order have a mean cosine of −0.05.", "In a classical Monte Carlo (UppASD) the cooled state orders at 1.2 K, against 3.5 K in mean field. Since that state isn't the collinear order that was calculated, neither of its temperatures is given as a value. In one direction the order has next to no stiffness, so the Monte Carlo's figure depends much on the shape of the sample that was simulated, and isn't given as a value."]}, "run_times": {"this_property": ["r²SCAN+U single point, 20 runs (spin-polarised): from 8 s (12 atoms, 72 k-points) to 19 s (24 atoms, 36 k-points) on 4 vCPUs (AMD EPYC), summing to 4.4 min.", "UppASD, classical Heisenberg Monte Carlo temperature scan with the model's ground state (2 spins and 22 couplings per cell, supercells of some thousands of spins): 62 s on 16 vCPUs (AMD EPYC).", "Together these used 34 vCPU-minutes."]}}